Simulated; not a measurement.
{"formula": "CaZr(BO3)2", "space_group": "R-3", "property": "Bader charges", "method": {"name": "r²SCAN, with Bader's analysis of the density", "program": "our DFT code", "known_error": "In our tests on over 100 crystals, our DFT code's and VASP's mean charges of an element differed by 0.01 e in the median, and by about 0.3 e at most, in perchlorates, where our DFT code's match a calculation with all the electrons."}, "notes": ["A Bader charge is not an oxidation state: in a salt it's usually smaller, and in an alloy it also counts how the atoms share the space.", "Our own script averages the atoms' charges, and gives any maximum of the density on a bond between two like atoms of a non-metal or metalloid to those atoms.", "The remaining notes are on the crystal's structure and ground state.", "The gap in r²SCAN is typically 20 to 30% too narrow, by our tests."], "structure": {"cell": {"a": 4.938, "c": 16.123}, "sites": [["Ca", "3a", 0, 0, 0], ["Zr", "3b", 0, 0, 0.5], ["B", "6c", 0, 0, 0.2436], ["O", "18f", 0.0331, 0.2937, 0.2441]], "relaxed_in": "r²SCAN", "starting_structure": "a calculated one, made by putting other elements into a structure from the Materials Project or the Crystallography Open Database and relaxing it with the learned potential PET-OMat"}, "values": {"mean_charges_e": {"Ca": 1.67, "Zr": 2.77, "B": 2.42, "O": -1.55}, "mean_basin_volumes_Å3": {"Ca": 12.0, "Zr": 10.0, "B": 1.6, "O": 14.7}}, "ground_state": {"method": "r²SCAN", "program": "our DFT code", "energy_above_hull_meV_per_atom": 9, "magnetic_order": "none"}, "run_times": {"this_property": ["Our DFT code, r²SCAN single point with Bader charges (10 atoms, 432 k-points): 15 s on 4 vCPUs (AMD EPYC)."]}}